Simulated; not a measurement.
{"formula": "Na6WP4", "space_group": "P6_3mc", "property": "band gap", "method": {"name": "HSE06, without phonons or spin–orbit coupling, but for the values that name the coupling", "program": "dft", "known_error": "In our tests on 150 semiconductors to which it gave 1 to 4 eV, HSE06 missed the measured gap by 0.3 eV on average, and was up to about 1 eV too narrow in ionic ones."}, "notes": ["HSE06's band edges were sought on its k-mesh, at points where the ground state's bands lie at or near their edges, and where its own levels pointed to a narrower gap. So a place that symmetry doesn't fix is usually taken from those bands, and is only rough.", "The change that spin–orbit coupling makes to the gap is from HSE06 made self-consistent with it.", "In our tests on 16 gaps under 4 eV, HSE06 with the coupling was 0.2 eV narrower than measured on average, and it can be 1 eV narrower in an ionic crystal.", "Coordinates of k are in the reciprocal axes of the conventional cell."], "structure": {"cell": {"a": 9.117, "c": 7.142}, "sites": [["Na", "6c", 0.1477, 0.8523, 0], ["Na", "6c", 0.4676, 0.5324, 0.3228], ["W", "2b", "1/3", "2/3", 0.7107], ["P", "2b", "1/3", "2/3", 0.0329], ["P", "6c", 0.1946, 0.8054, 0.6083]], "relaxed_in": "r²SCAN", "starting_structure": "a calculated one from the Materials Project"}, "values": {"band_gap_eV": 1.88, "gap_type": "indirect", "valence_top_at": "near k = (0.5, 0, 0.33)", "conduction_bottom_at": "L", "least_direct_gap_eV": 1.91, "least_direct_gap_at": "near k = (0.49, 0, 0.41)", "band_gap_with_spin_orbit_eV": 1.8, "least_direct_gap_with_spin_orbit_eV": 1.86}, "ground_state": {"method": "r²SCAN", "program": "dft", "energy_above_hull_meV_per_atom": 0, "band_gap_eV": 1.52, "band_gap_with_spin_orbit_eV": 1.44, "magnetic_order": "none"}, "notes_on_the_results": {"notes": ["At their nearest, the two edges' k-points lie 0.15 Å⁻¹ apart."]}, "run_times": {"this_property": ["HSE06 single point with band energies, 2 runs (22 atoms): 42 s (12 k-points, bands at 3 k-points) and 64 s (36 k-points, bands at 4 k-points) on 16 vCPUs (AMD EPYC).", "HSE06+SOC single point with band energies (22 atoms, 12 k-points, bands at 3 k-points): 3.5 min on 32 vCPUs (AMD EPYC).", "Together these used 2.3 vCPU-hours."]}}